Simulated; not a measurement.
{"formula": "Y6Ru5Zn", "space_group": "Immm", "property": "relaxed structure and formation energy", "method": {"name": "r²SCAN", "program": "dft", "known_error": "On alloys and other crystals with few anions or none in our tests, it missed measured formation enthalpies by 0.05 eV per atom and volumes by 1.5% on average. Its competing phases and elements may have used any of our builds. Put on one zero, their energies agreed within 0.13 meV per atom in nine of ten, but about one magnetic run in fifty ended in another state."}, "notes": ["A learned potential took the relaxation's first steps, and DFT finished it. No distortion of lower symmetry was looked for, except any that an order of spins or orbitals brings, so the crystal may be unstable against one.", "The hull is built from a list of measured and predicted phases of these elements, in the same method. Most of those were relaxed by a learned potential and then loosely by DFT, which in a few left the potential's cell as it was.", "In our tests the cohesive energies of 22 transition metals missed by 0.4 eV per atom on average, and a compound carries its elements' errors in proportion.", "The states at the Fermi level are averaged over about 0.1 eV.", "A label such as Y1 counts that element's sites, in the structure's order.", "The formation energy is relative to hcp Y (ferromagnetic in r²SCAN, unlike the real metal; the moments lower that metal by about 40 meV per Y atom), hcp Ru and hcp Zn.", "Our list of phases has no other structure of this formula, so none was compared."], "values": {"formation_energy_eV_per_atom": -0.344, "energy_above_hull_meV_per_atom": 5, "cohesive_energy_eV_per_atom": 5.15, "band_gap_eV": 0.0, "states_at_fermi_level_per_eV_per_atom": 0.49, "unenhanced_sommerfeld_coefficient_mJ_per_K2_per_mol_of_atoms": 1.15, "density_g_per_cm3": 7.66, "volume_Å3_per_atom": 19.94, "magnetic_order": "none", "dimensions_of_bonding": 3, "is_polar": false, "nearest_neighbours_Å": {"Y–Ru": 2.91, "Y–Zn": 3.0}, "neighbours": {"Y1": "6 Ru (2 at 2.91, 2 at 2.93 and 2 at 2.97 Å), 2 Zn at 3.00 Å and 6 Y (1 at 3.30, 4 at 3.45 and 1 at 3.56 Å)", "Y2": "7 Ru at 2.92 to 2.98 Å, 1 Zn at 3.01 Å and 6 Y at 3.34 to 3.49 Å", "Ru1": "8 Y (4 at 2.93 and 4 at 2.98 Å), 4 Ru at 3.41 Å and 2 Zn at 3.43 Å", "Ru2": "8 Y (2 at 2.91, 2 at 2.93 and 4 at 2.95 Å) and 6 Ru (2 at 3.41, 2 at 3.43 and 2 at 3.44 Å)", "Ru3": "8 Y (2 at 2.92, 2 at 2.97 and 4 at 2.98 Å), 2 Zn at 3.39 Å and 4 Ru (2 at 3.43 and 2 at 3.44 Å)", "Zn": "8 Y (4 at 3.00 and 4 at 3.01 Å) and 6 Ru (4 at 3.39 and 2 at 3.43 Å)"}, "lowest_mixture_of_other_formulas": [{"formula": "Y4Ru3Zn", "space_group": "P4/mmm", "share_of_atoms": 0.667, "formation_energy_eV_per_atom": -0.361, "structure_is_from": "Alexandria"}, {"formula": "Y3Ru2", "space_group": "I4/mmm", "share_of_atoms": 0.208, "formation_energy_eV_per_atom": -0.331, "structure_is_by_analogy": true}, {"formula": "YRu2", "space_group": "P6_3/mmc", "share_of_atoms": 0.125, "formation_energy_eV_per_atom": -0.314, "structure_is_from": "the Materials Project"}], "energy_above_that_mixture_meV_per_atom": 5}, "structure": {"cell": {"a": 4.84, "b": 6.851, "c": 14.434}, "sites": [["Y", "4g", 0, 0.2405, 0], ["Y", "8l", 0, 0.2547, 0.3297], ["Ru", "2b", 0, 0.5, 0.5], ["Ru", "4i", 0, 0, 0.1663], ["Ru", "4j", 0.5, 0, 0.3354], ["Zn", "2c", 0.5, 0.5, 0]], "relaxed_in": "r²SCAN", "before_relaxation": {"source": "a guess, made by putting other elements into another crystal's structure, and relaxing or resizing it with learned potentials", "space_group": "Immm", "cell": {"a": 4.822, "b": 6.846, "c": 14.424}, "sites": [["Y", "4g", 0, 0.2408, 0], ["Y", "8l", 0, 0.2545, 0.3301], ["Ru", "2b", 0, 0.5, 0.5], ["Ru", "4i", 0, 0, 0.1661], ["Ru", "4j", 0.5, 0, 0.3364], ["Zn", "2c", 0.5, 0.5, 0]]}}, "notes_on_the_results": {"notes": ["The relaxed crystal is itself among the listed phases, one built by analogy with a form of Ru₅ZnAl₆.", "No lower state came from starting with parallel spins."]}, "run_times": {"relaxation_and_ground_state": ["The learned potential PET-MAD, first guess at the structure, which DFT may not use (12 atoms): 13 s on 4 vCPUs (Intel Xeon).", "r²SCAN single point, 4 runs (12 atoms): from 9 s (135 k-points, light settings) to 16 s (135 k-points, spin-polarised, light settings) on 4 vCPUs (AMD EPYC), summing to 55 s.", "r²SCAN single point (12 atoms, 432 k-points): 11 s on 16 vCPUs (AMD EPYC).", "r²SCAN relaxation (12 atoms, 160 k-points, 4 steps): 9 s on 16 vCPUs (AMD EPYC).", "r²SCAN single point with band energies (12 atoms, 192 k-points, bands at 175 k-points): 17 s on 16 vCPUs (AMD EPYC).", "Together these used 14 vCPU-minutes."]}}